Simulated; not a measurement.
{"formula": "CeCr(AsO4)2", "space_group": "P-3", "property": "effective masses", "method": {"name": "r²SCAN+U without spin–orbit coupling or phonons, as the bare bands' conductivity masses, averaged over each edge's carriers at 300 K", "program": "The DFT code and BoltzTraP2 26.3.1"}, "notes": ["A carrier's mass is the harmonic mean over directions.", "The distance to the next band is the least at one k-point, among the states within 0.1 eV of the edge.", "A density-of-states mass is that of one band with both spins which would hold as many carriers.", "The moments are held in their order, which a real crystal may have lost at 300 K. Another order, even of nearly the same energy, can halve or double a heavy mass.", "Values are capped at 50 mₑ. A heavier mass is only rough, and the interpolation's noise can make it far too light.", "These masses can depend strongly on the U, and with the same U two codes differed by a quarter in one of our tests. Real carriers in such a crystal may hop as small polarons, which are left out.", "The remaining notes are on the crystal's structure and ground state.", "In our tests on oxides, the gap in r²SCAN with a U missed measured ones by 0.5 eV on average, and was about as often too wide as too narrow.", "r²SCAN+U can choose the wrong magnetic order, or give one to a crystal that really has none.", "With a U, an order of the d orbitals can distort a crystal far more than it really does."], "caution": "Some of these results are doubtful; see the notes after them.", "structure": {"cell": {"a": 5.051, "c": 6.92}, "sites": [["Ce", "1a", 0, 0, 0], ["Cr", "1b", 0, 0, 0.5], ["As", "2d", "1/3", "2/3", 0.2528], ["O", "2d", "1/3", "2/3", 0.0105], ["O", "6g", 0.0485, 0.3162, 0.3159]], "relaxed_in": "r²SCAN+U (U = 1 eV on Ce and 1 eV on Cr)", "starting_structure": "a calculated one from the Alexandria database"}, "values": {"electron_mass_mₑ": "over 50", "electron_masses_by_direction_mₑ": {"in the ab plane": "over 50", "along c": "over 50"}, "electron_density_of_states_mass_mₑ": 44, "effective_density_of_conduction_states_at_300_K_per_cm3": 7.3e+21, "conduction_bottom_at": "M", "distance_to_the_next_conduction_band_of_its_spin_eV": 0.02, "distance_to_the_conduction_bottom_of_the_other_spin_eV": 0.85, "hole_mass_mₑ": "over 50", "hole_masses_by_direction_mₑ": {"in the ab plane": "over 50", "along c": "over 50"}, "hole_density_of_states_mass_mₑ": 38, "effective_density_of_valence_states_at_300_K_per_cm3": 5.9e+21, "valence_top_at": "L", "distance_to_the_next_valence_band_of_its_spin_eV": 0.76, "distance_to_the_valence_top_of_the_other_spin_eV": 1.58}, "ground_state": {"method": "r²SCAN+U", "program": "dft", "energy_above_hull_meV_per_atom": 75, "magnetic_order": "ferromagnetic", "kind_of_order_is_decided_in_this_method": false}, "notes_on_the_results": {"notes": ["Electrons, whose edge lies at M: 650 mₑ in the ab plane and 420 along c, with a harmonic mean of 550. Their density-of-states mass, that of one band with both spins which would hold as many carriers as all their valleys do, is 43.9 mₑ. At the edge's own wavevector, the next band of its spin lies 0.02 eV higher. Among the states within 0.1 eV of the edge, that vertical distance is no smaller. The other spin's edge lies about 0.85 eV higher.", "The valence band comes within 0.02 eV of its top at M too.", "Holes, whose edge lies at L: 2700 mₑ in the ab plane and over 32000 along c, with a harmonic mean of 3900. Their band comes within 0.02 eV of that edge at M, where the gap counts as direct. Their density-of-states mass, that of one band with both spins which would hold as many carriers as all their valleys do, is 38.1 mₑ. At the edge's own wavevector, the next band of its spin lies 0.76 eV lower. Among the states within 0.1 eV of the edge, that vertical distance is no smaller. The other spin's edge lies about 1.58 eV lower.", "HSE06 puts the conduction bottom at L, so the electrons' masses may differ from these.", "The gap of these bands, 2.08 eV, is well under HSE06's, 4.80, but HSE06 can overstate the gaps of such compounds, so either may be the nearer.", "The conduction band may be cerium's 4f, which r²SCAN misplaces.", "The remaining notes are on the crystal's structure and ground state.", "The crystal's relaxation moved far from the starting structure.", "The crystal's relaxation began in space group P-3m1 with 12 atoms in the primitive cell, and didn't keep that symmetry.", "The magnetic order is undecided, since the lowest states are too close to rank with confidence."], "on_the_method": {"known_error": "We have no test on magnets or on bands as narrow as its electrons' and holes', whose masses depend strongly on the functional and the U, and whose real carriers often hop as small polarons."}}, "run_times": {"this_property": ["r²SCAN+U single point with band energies, 5 runs (12 atoms, 288 k-points, spin-polarised): from 29 s (bands at 1 k-point) to 58 s (bands at 320 k-points) on 16 vCPUs (Intel Xeon), summing to 3.4 min.", "BoltzTraP2, band interpolation and Boltzmann transport (12 atoms, 4 bands, 68 irreducible k-points): 7 s on 4 vCPUs (AMD EPYC).", "Together these used 55 vCPU-minutes."]}}